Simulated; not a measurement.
{"series": "Core levels of the products of the adsorption of HF on AlN(10-10)", "what_changes": "how the surface is ended", "about": "These values are gathered from the members' own records, and the series may have further members that aren't given here. A pair of members is compared in the methods that have both. The methods disagree on it if two put it in opposite orders, each by more than any stated margin, and it's otherwise too close to tell if one is within that margin. Signs are counted likewise. A percentage is null where the mean size is within the margin. Agreement between methods doesn't show that they're right.", "quantities": [{"quantity": "F 1s binding energy from the clean face's vacuum level, in eV", "methods_and_checks": ["Plane-wave PAW DFT in VASP 6.6.1, as the difference of total energies with and without a core hole, corrected on a surface for the hole's periodic images. Each functional takes the same structure, which r²SCAN+rVV10 in our DFT code relaxed, mostly from a learned potential's proposal. Each element's binding energies are tied to one measured line, so the functionals' agreement on their size shows little, and it's their changes between members that test them. The runs have a frozen core, and on our test molecules r²SCAN's 2p shifts of Al, Si, P and S were on average 6 to 7% larger than all-electron PySCF's, by up to 0.6 eV, and some metals' were off by as large a share or more. A small shift whose initial- and final-state parts nearly cancel can be off by a larger one. A member with unlike atoms of an element gives the sort that its note names. Unless the quantity names an element, that atom can be of another element from one member to the next, as the one that binds comes first. Outside metals each face has its own zero, its vacuum level, so a change of binding energy between faces includes that of their potentials, and spectra wouldn't show it as it stands. Members can differ in their site and coverage, and their own records have the known errors."], "members": [{"member": "bare AlN(10-10)", "note": "1s of F, bonded to Al of the surface; its sort is unchecked against measurements", "r²SCAN": 689.25, "HSE06": 689.13, "PBEsol": 689.29}, {"member": "AlN(10-10), with one NH₂ on each top Al and one H on each top N", "note": "1s of F (which has no bond to the surface); its sort is unchecked against measurements", "r²SCAN": 686.82, "HSE06": 686.66, "PBEsol": 686.91}], "agreement": {"margin": 0.1, "all methods": {"on_each_member's_sign": {"agree": 2, "disagree": 0}, "on_each_pair's_order": {"agree": 1, "disagree": 0}}, "HSE06 against r²SCAN": {"on_each_member's_sign": {"agree": 2, "disagree": 0}, "on_each_pair's_order": {"agree": 1, "disagree": 0}, "mean_difference": -0.14, "mean_absolute_difference_as_percent_of_the_mean_size": 0.0, "mean_absolute_difference_in_changes_between_members_as_percent_of_their_mean_size": 1.6}, "PBEsol against r²SCAN": {"on_each_member's_sign": {"agree": 2, "disagree": 0}, "on_each_pair's_order": {"agree": 1, "disagree": 0}, "mean_difference": 0.065, "mean_absolute_difference_as_percent_of_the_mean_size": 0.0, "mean_absolute_difference_in_changes_between_members_as_percent_of_their_mean_size": 2.1}}}, {"quantity": "shift from free HF's F bonded to H, in eV", "methods_and_checks": ["Plane-wave PAW DFT in VASP 6.6.1, as the difference of total energies with and without a core hole, corrected on a surface for the hole's periodic images. Each functional takes the same structure, which r²SCAN+rVV10 in our DFT code relaxed, mostly from a learned potential's proposal. Each element's binding energies are tied to one measured line, so the functionals' agreement on their size shows little, and it's their changes between members that test them. The runs have a frozen core, and on our test molecules r²SCAN's 2p shifts of Al, Si, P and S were on average 6 to 7% larger than all-electron PySCF's, by up to 0.6 eV, and some metals' were off by as large a share or more. A small shift whose initial- and final-state parts nearly cancel can be off by a larger one. A member with unlike atoms of an element gives the sort that its note names. Unless the quantity names an element, that atom can be of another element from one member to the next, as the one that binds comes first. Outside metals each face has its own zero, its vacuum level, so a change of binding energy between faces includes that of their potentials, and spectra wouldn't show it as it stands. Members can differ in their site and coverage, and their own records have the known errors."], "members": [{"member": "bare AlN(10-10)", "note": "1s of F, bonded to Al of the surface; counted from free HF's F bonded to H; its sort is unchecked against measurements", "r²SCAN": -5.06, "HSE06": -5.18, "PBEsol": -5.02}, {"member": "AlN(10-10), with one NH₂ on each top Al and one H on each top N", "note": "1s of F (which has no bond to the surface); counted from free HF's F bonded to H; its sort is unchecked against measurements", "r²SCAN": -7.49, "HSE06": -7.65, "PBEsol": -7.4}], "agreement": {"margin": 0.1, "all methods": {"on_each_member's_sign": {"agree": 2, "disagree": 0}, "on_each_pair's_order": {"agree": 1, "disagree": 0}}, "HSE06 against r²SCAN": {"on_each_member's_sign": {"agree": 2, "disagree": 0}, "on_each_pair's_order": {"agree": 1, "disagree": 0}, "mean_difference": -0.14, "mean_absolute_difference_as_percent_of_the_mean_size": 2.2, "mean_absolute_difference_in_changes_between_members_as_percent_of_their_mean_size": 1.6}, "PBEsol against r²SCAN": {"on_each_member's_sign": {"agree": 2, "disagree": 0}, "on_each_pair's_order": {"agree": 1, "disagree": 0}, "mean_difference": 0.065, "mean_absolute_difference_as_percent_of_the_mean_size": 1.0, "mean_absolute_difference_in_changes_between_members_as_percent_of_their_mean_size": 2.1}}}, {"quantity": "shift from the substrate's own line, of a surface atom that the species has changed, in eV", "methods_and_checks": ["Plane-wave PAW DFT in VASP 6.6.1, as the difference of total energies with and without a core hole, corrected on a surface for the hole's periodic images. Each functional takes the same structure, which r²SCAN+rVV10 in our DFT code relaxed, mostly from a learned potential's proposal. Each element's binding energies are tied to one measured line, so the functionals' agreement on their size shows little, and it's their changes between members that test them. The runs have a frozen core, and on our test molecules r²SCAN's 2p shifts of Al, Si, P and S were on average 6 to 7% larger than all-electron PySCF's, by up to 0.6 eV, and some metals' were off by as large a share or more. A small shift whose initial- and final-state parts nearly cancel can be off by a larger one. A member with unlike atoms of an element gives the sort that its note names. Unless the quantity names an element, that atom can be of another element from one member to the next, as the one that binds comes first. Outside metals each face has its own zero, its vacuum level, so a change of binding energy between faces includes that of their potentials, and spectra wouldn't show it as it stands. Members can differ in their site and coverage, and their own records have the known errors."], "members": [{"member": "bare AlN(10-10)", "note": "2p3/2 of surface Al bonded to 3 N, and to F of the species; its sort is unchecked against measurements", "r²SCAN": 0.66, "HSE06": 0.69, "PBEsol": 0.61}, {"member": "AlN(10-10), with one NH₂ on each top Al and one H on each top N", "note": "1s of surface N bonded to 3 H and Al; its sort is unchecked against measurements", "r²SCAN": 2.99, "HSE06": 2.96, "PBEsol": 2.77}], "agreement": {"margin": 0.1, "all methods": {"on_each_member's_sign": {"agree": 2, "disagree": 0}, "on_each_pair's_order": {"agree": 1, "disagree": 0}}, "HSE06 against r²SCAN": {"on_each_member's_sign": {"agree": 2, "disagree": 0}, "on_each_pair's_order": {"agree": 1, "disagree": 0}, "mean_difference": 0.0, "mean_absolute_difference_as_percent_of_the_mean_size": 1.6, "mean_absolute_difference_in_changes_between_members_as_percent_of_their_mean_size": 2.6}, "PBEsol against r²SCAN": {"on_each_member's_sign": {"agree": 2, "disagree": 0}, "on_each_pair's_order": {"agree": 1, "disagree": 0}, "mean_difference": -0.135, "mean_absolute_difference_as_percent_of_the_mean_size": 7.4, "mean_absolute_difference_in_changes_between_members_as_percent_of_their_mean_size": 7.3}}}]}